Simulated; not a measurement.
{"formula": "Cr2GaC", "space_group": "P6_3/mmc", "property": "electric field gradients and quadrupole couplings", "method": {"name": "r²SCAN", "program": "dft", "known_error": "In our tests on 74 crystals, none a known magnet or with a U, 83 quadrupole couplings lay typically 10% from the measured ones, but small ones can be far off, and in four salts with nearly degenerate d orbitals Fe's Mössbauer splittings were mostly 1.6 to 3 times too large."}, "notes": ["The gradients are for atoms at rest. Vzz is the tensor's principal value of largest size. A coupling is the size of eQVzz/h, for the isotope's tabulated quadrupole moment Q (Stone, IAEA, INDC(NDS)-0833, 2021).", "The gradients are those of the magnetic state, whose order, uneven filling of the orbitals or slight distortion can give a site a gradient or an asymmetry that the structure's symmetry forbids. Where it makes a site's atoms differ, the largest is given. An NQR line leaves out the hyperfine field of that order, which would split it.", "The remaining notes are on the crystal's structure and ground state.", "r²SCAN can give a metal moments that are too large, or that the real one lacks, and can choose the wrong order."], "caution": "Some of these results are doubtful; see the notes after them.", "values": {"sites": {"Cr": {"Vzz_1e21_V_per_m2": 1.28, "asymmetry": 0.0, "isotope": "53Cr", "quadrupole_coupling_size_MHz": 4.64, "highest_NQR_line_MHz": 2.32}, "Ga": {"Vzz_1e21_V_per_m2": -14.9, "asymmetry": 0.0, "Vzz_axis": "along c", "isotope": "69Ga", "quadrupole_coupling_size_MHz": 61.7, "highest_NQR_line_MHz": 30.8}, "C": {"Vzz_1e21_V_per_m2": 0.15, "asymmetry": 0.0}}}, "structure": {"cell": {"a": 2.963, "c": 12.474}, "sites": [["Cr", "4f", "1/3", "2/3", 0.5834], ["Ga", "2c", "1/3", "2/3", 0.25], ["C", "2a", 0, 0, 0]], "relaxed_in": "r²SCAN", "starting_structure": "a calculated one from the Materials Project"}, "ground_state": {"method": "r²SCAN", "program": "dft", "energy_above_hull_meV_per_atom": 0, "magnetic_order": "antiferromagnetic"}, "notes_on_the_results": {"notes": ["By Löwdin's projections, Ga's p orbital along the axis of Vzz holds 1.01 electrons, and the two across it 0.62 each on average. These counts move charge from anions to cations, so they compare only between sites with like neighbours, and to about 0.03 electron. They can explain a change of tens of percent in a gradient, but no smaller one.", "At Cr and C, a coarser mesh of k-points may change the gradient by up to a quarter, or by 0.04 × 10²¹ V/m² where it is small."]}, "run_times": {"this_property": ["r²SCAN single point with electric field gradients, 2 runs (8 atoms, spin-polarised): 32 s (5,103 k-points) and 39 s (2,205 k-points) on 16 vCPUs.", "r²SCAN single point (8 atoms, 1,156 k-points, spin-polarised): 2.3 min on 4 vCPUs (Intel Xeon).", "Together these used 28 vCPU-minutes."]}}